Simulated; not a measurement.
{"material": "amorphous Hf₈₂Si₁₈ oxide", "family": "amorphous high-κ oxides", "design": {"base": "Hf", "second": "Si", "second_percent": 18, "third": null, "third_percent": 0, "fourth": null, "fourth_percent": 0, "nitrogen": 0}, "nominal_atomic_percent": {"Hf": 27.33, "O": 66.67, "Si": 6.0}, "method": "One cell of this glass, which learned potentials quenched from the melt and DFT then relaxed. One cell's values scatter about the glass's. Springs kept the hot anions from pairing. So fast a quench leaves more disorder than a real glass has, and the composition may really crystallise or unmix. VASP then calculated the cells in r²SCAN+rVV10 at one k-point, without spin. A cell counts as relaxed if no force is over 0.15 eV/Å. A learned potential proposes how the ions follow a strain or a field, and directions in which it slides are pinned. That can leave one cell's modulus a fifth too high. The moduli are Voigt's averages, an upper bound. Neighbours are counted within 1.32 times the cation's usual distance to its three nearest anions, and their means are over the cations. The mean bond length averages each kind of bond's median. The formation energy is from the elements' crystals and molecules, whose runs had their own cutoff and k-meshes, with no correction. The electrons' responses are plain r²SCAN's. The spectrum is of independent electrons on a finer mesh, with the empty bands raised by HSE06's shift. Tauc's line is fitted where α is 30,000 to 200,000 per cm, and no gap is given where it ends well below the cells' lowest transitions. The index is at 633 nm, from ε∞ in a finite field, with that spectrum's dispersion.", "check_against_measurements": {"summary": "Against measurements on dense films and bulk glasses of oxides and oxynitrides, this method's mean error, and its root-mean-square error in a change, were: density 1% low and 5% (45 cases); Young's modulus 18% low and 21% (29 cases); index 1% high and 3% (34 cases); dielectric constant κ 3% low and 37% (76 cases); Tauc gap 13% low and 23% (31 cases, and 1 with no value). Over amorphous materials of all sorts, they were 1% high and 2% for 50 bond lengths, and 1% high and 13% for 53 coordination numbers. No formation energy or thermal conductivity was compared.", "properties": {"density": {"bar": "met", "least_change_taken_as_resolved": "12%"}, "Young's modulus": {"bar": "missed, with an error in a change of 21% (23% among films), against a bar of 11% and 64% for predicting no change", "least_change_taken_as_resolved": "26%"}, "refractive index": {"bar": "missed, with an error in a change of 4.1% among films, against a bar of 3.5% and 19% for predicting no change", "least_change_taken_as_resolved": "7%"}, "dielectric constant κ": {"bar": "missed, with an error in a change of 37% (45% among films), against a bar of 15% and 90% for predicting no change", "least_change_taken_as_resolved": "57%"}, "Tauc gap": {"bar": "missed, with an error in a change of 23%, against a bar of 9% and 39% for predicting no change", "least_change_taken_as_resolved": "26%"}, "mean bond length": {"bar": "missed, with an error in a change of 2.7% among films, against a bar of 2% and 22% for predicting no change", "least_change_taken_as_resolved": "4%"}, "mean coordination number": {"bar": "missed, with an error in a change of 13% (15% among films), against a bar of 10% and 69% for predicting no change", "least_change_taken_as_resolved": "17%"}}}, "atoms_in_the_cell": {"Hf": 27, "O": 66, "Si": 6}, "density_g_per_cm3": 8.14, "youngs_modulus_gpa": 136.989, "mean_coordination": 5.818, "mean_bond_length_angstrom": 2.038, "formation_energy_ev_per_atom": -3.558, "static_dielectric_constant": 14.621, "refractive_index": 1.993, "tauc_gap_ev": 5.602, "bulk_modulus_gpa": 113.513, "shear_modulus_gpa": 52.734, "electronic_dielectric_constant": 3.869, "hse06_gap_between_levels_at_gamma_ev": 5.404, "failures": [], "structure_from_the_learned_potential": {"cubic_cell_side_angstrom": 10.755, "positions_angstrom": {"Hf": [[7.655, 4.905, 2.341], [0.263, 7.836, 6.438], [5.612, 1.962, 2.471], [6.117, 1.05, 7.284], [2.897, 8.126, 5.044], [5.742, 6.359, 4.741], [0.292, 10.363, 8.191], [10.484, 7.491, 10.222], [8.549, 1.929, 10.487], [8.258, 4.979, 9.83], [8.049, 9.173, 5.922], [1.475, 4.854, 9.176], [2.381, 1.97, 10.061], [5.751, 0.574, 10.356], [5.087, 3.961, 10.461], [3.463, 1.296, 4.874], [2.189, 4.527, 5.814], [3.512, 9.751, 7.858], [3.736, 4.6, 3.009], [0.716, 2.62, 2.616], [0.156, 10.62, 4.627], [9.944, 7.924, 3.165], [4.648, 9.588, 2.826], [9.256, 5.089, 5.356], [4.46, 6.626, 8.132], [3.265, 7.277, 0.293], [10.151, 2.57, 7.459]], "O": [[1.841, 9.368, 6.717], [2.157, 0.213, 8.894], [0.328, 9.89, 2.497], [3.521, 8.181, 9.186], [6.541, 9.004, 2.334], [4.44, 7.774, 3.813], [0.341, 1.07, 6.548], [0.249, 7.158, 1.448], [2.858, 3.947, 10.253], [0.208, 9.602, 10.47], [2.561, 6.061, 2.006], [1.588, 1.277, 3.995], [9.402, 7.11, 5.513], [6.469, 2.47, 0.414], [6.261, 2.943, 6.711], [6.747, 5.162, 0.51], [9.508, 3.927, 3.527], [1.731, 6.659, 5.974], [8.858, 3.259, 8.926], [9.841, 1.419, 3.65], [2.869, 2.769, 6.142], [7.382, 2.621, 3.273], [1.863, 3.931, 3.758], [10.009, 1.061, 0.914], [4.746, 0.458, 1.351], [0.806, 8.591, 4.521], [1.614, 6.666, 10.143], [6.222, 7.288, 8.62], [4.259, 0.463, 6.56], [8.448, 7.177, 9.937], [7.271, 0.199, 6.039], [4.432, 3.429, 1.514], [4.438, 5.942, 10.146], [7.446, 5.179, 4.531], [7.45, 0.379, 0.976], [2.842, 5.244, 7.775], [8.768, 3.78, 0.678], [8.893, 2.815, 5.71], [6.86, 9.143, 10.447], [5.63, 5.4, 2.893], [9.83, 0.972, 8.891], [5.244, 0.543, 3.846], [8.529, 6.617, 2.504], [3.567, 8.849, 1.335], [10.269, 5.533, 9.496], [5.572, 5.516, 6.664], [7.18, 1.213, 9.043], [1.804, 1.851, 1.159], [9.075, 9.119, 1.292], [0.6, 4.384, 1.503], [4.379, 2.839, 3.872], [6.388, 4.416, 8.854], [3.741, 5.526, 4.837], [3.154, 9.965, 4.287], [0.128, 8.223, 8.396], [4.131, 8.056, 6.662], [9.091, 9.511, 4.149], [0.976, 2.901, 8.846], [10.063, 9.689, 6.417], [0.2, 4.356, 6.547], [8.089, 8.988, 7.996], [6.72, 7.941, 5.278], [0.251, 6.128, 3.649], [8.156, 5.018, 7.109], [5.251, 10.362, 8.667], [4.395, 2.017, 9.682]], "Si": [[7.485, 9.524, 1.187], [0.907, 5.794, 2.194], [10.392, 10.258, 1.099], [7.38, 8.198, 9.177], [6.645, 4.408, 7.23], [8.78, 2.552, 4.104]]}}, "structure_relaxed_by_dft": {"cubic_cell_side_angstrom": 10.723, "positions_angstrom": {"Hf": [[7.617, 4.875, 2.311], [0.244, 7.806, 6.438], [5.589, 1.961, 2.453], [6.098, 1.05, 7.264], [2.871, 8.077, 5.022], [5.73, 6.347, 4.713], [0.287, 10.329, 8.175], [10.46, 7.48, 10.222], [8.526, 1.943, 10.465], [8.224, 4.987, 9.772], [8.026, 9.166, 5.897], [1.469, 4.84, 9.168], [2.386, 1.951, 10.011], [5.751, 0.546, 10.316], [5.072, 3.94, 10.411], [3.446, 1.309, 4.869], [2.179, 4.522, 5.789], [3.507, 9.712, 7.818], [3.719, 4.584, 2.994], [0.687, 2.58, 2.581], [0.185, 10.572, 4.615], [9.894, 7.888, 3.191], [4.619, 9.575, 2.83], [9.265, 5.079, 5.284], [4.443, 6.59, 8.105], [3.266, 7.266, 0.292], [10.115, 2.564, 7.44]], "O": [[1.817, 9.32, 6.693], [2.159, 0.195, 8.866], [0.356, 9.869, 2.511], [3.525, 8.159, 9.165], [6.516, 8.988, 2.346], [4.423, 7.757, 3.791], [0.352, 1.059, 6.547], [0.238, 7.122, 1.484], [2.859, 3.923, 10.222], [0.215, 9.588, 10.456], [2.541, 6.052, 2.014], [1.576, 1.294, 3.981], [9.352, 7.116, 5.462], [6.459, 2.455, 0.412], [6.247, 2.934, 6.667], [6.712, 5.156, 0.484], [9.493, 3.874, 3.492], [1.71, 6.622, 5.973], [8.825, 3.26, 8.897], [9.797, 1.376, 3.66], [2.862, 2.762, 6.149], [7.351, 2.622, 3.255], [1.85, 3.926, 3.739], [10.0, 1.092, 0.955], [4.743, 0.453, 1.346], [0.796, 8.53, 4.506], [1.609, 6.66, 10.122], [6.217, 7.245, 8.596], [4.254, 0.45, 6.533], [8.434, 7.173, 9.907], [7.279, 0.242, 6.005], [4.43, 3.434, 1.503], [4.42, 5.918, 10.117], [7.432, 5.157, 4.51], [7.455, 0.381, 0.971], [2.839, 5.225, 7.759], [8.739, 3.79, 0.676], [8.873, 2.817, 5.694], [6.833, 9.116, 10.431], [5.606, 5.395, 2.868], [9.8, 0.973, 8.887], [5.224, 0.548, 3.844], [8.489, 6.588, 2.494], [3.544, 8.842, 1.332], [10.239, 5.524, 9.476], [5.565, 5.508, 6.624], [7.165, 1.212, 9.008], [1.827, 1.828, 1.15], [9.064, 9.095, 1.306], [0.608, 4.351, 1.48], [4.356, 2.834, 3.861], [6.361, 4.403, 8.805], [3.726, 5.529, 4.817], [3.112, 9.938, 4.286], [0.097, 8.206, 8.389], [4.111, 8.019, 6.638], [9.058, 9.496, 4.128], [0.971, 2.893, 8.823], [10.03, 9.655, 6.392], [0.196, 4.347, 6.522], [8.054, 8.995, 7.973], [6.681, 7.944, 5.267], [0.208, 6.049, 3.676], [8.155, 5.019, 7.075], [5.251, 10.305, 8.63], [4.4, 1.998, 9.629]], "Si": [[7.473, 9.495, 1.202], [0.896, 5.75, 2.212], [10.378, 10.245, 1.121], [7.356, 8.18, 9.151], [6.644, 4.4, 7.181], [8.743, 2.517, 4.096]]}}, "run_times": ["melt and quench on the learned potential PET-MAD-S 1.6 (with VASP's single points, to correct its pressure), 5 runs (99 to 102 atoms): 6,500 to 8,728 s each on 4 vCPUs (AMD EPYC).", "r²SCAN+rVV10 relaxation in VASP, 6 runs (99 to 102 atoms): 274 to 486 s each on 16 vCPUs (AMD EPYC, Intel Xeon).", "r²SCAN response to a field in VASP, 4 runs (99 atoms): 993 to 1,808 s each on 16 vCPUs (AMD EPYC, Intel Xeon).", "r²SCAN+rVV10 force constants in VASP, 4 runs (99 atoms): 430 to 773 s each on 16 vCPUs (AMD EPYC, Intel Xeon).", "r²SCAN+rVV10 elastic constants in VASP, 6 runs (99 to 102 atoms): 820 to 2,600 s each on 16 vCPUs (AMD EPYC, Intel Xeon).", "HSE06 levels in VASP, 4 runs (99 atoms): 213 to 329 s each on 16 vCPUs (AMD EPYC, Intel Xeon).", "r²SCAN optical spectrum in VASP, 4 runs (99 atoms): 717 to 900 s each on 16 vCPUs (AMD EPYC).", "melt and quench on the learned potential PET-MAD-S 1.6 (99 atoms): 7,806 s on 4 vCPUs (AMD EPYC)."]}